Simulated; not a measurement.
{"molecule": "Ti(C5Me5)", "what": "The cross section and rate for the ionisation of (pentamethylcyclopentadienyl)titanium by electrons, with its polarisability, in the gas", "formula": "C10H15Ti", "ligands": {"C5Me5": "pentamethylcyclopentadienyl"}, "about": "Each species is calculated as one molecule in vacuum, in its lowest form found. Molecules are chosen to fill series, and some have never been made.", "series": ["The ions of M(C5Me5), in the gas", "The ions of TiX, in the gas", "The ions of Ti(C5Me5)(OMe)ₙ, in the gas"], "method": {"structure": "The lowest form found of the neutral, a quartet, from starts that the learned potential OrbMol-v2 proposed. It was relaxed in ωB97X-D3(BJ), in PySCF.", "cross_section": "The binary-encounter-Bethe (BEB) model of Kim and Rudd (Phys. Rev. A 50, 3954), a formula with no fitted constant, on the binding and kinetic energies of Hartree–Fock orbitals from PySCF 2.15.1. Those are in def2-TZVP. The level with the largest share (98%) of the orbital that ωB97X-D3(BJ)'s ion lacks is moved to ωB97M-V's vertical ionisation energy, as is any that lies above that, and the others keep Hartree–Fock's energies, which are often too deep. The rates depend strongly on those levels, so they're rougher than the peak. It's the total over all the ions that a collision gives, but leaves out excitation followed by autoionisation. Orbitals of like energies are listed together. Atoms beyond Ne have that basis uncontracted, and SBKJC core potentials, after Huo and Kim (Chem. Phys. Lett. 319, 576). Ionisation from those cores is left out.", "on_G₀W₀'s_levels": "The same sum, on ωB97X-D3(BJ)'s orbitals in that basis, with their binding energies from PySCF's G₀W₀ (density-fitted, by analytic continuation), and with no level moved. Each estimates a band of the photoelectron spectrum, without spin–orbit coupling, though beyond about 20 eV a real band often breaks up into satellites. Levels that DFT puts deeper than 40 eV only keep DFT's energies, and are marked so. A level's make-up is Löwdin's, in the free atoms' orbitals. Each spin has levels of its own, which only roughly stand for the ion's multiplets.", "dipole_and_polarisability": "ωB97M-V without its VV10 term, in PySCF, with all electrons in x2c-TZVPPall and diffuse functions. The polarisability is the electronic part alone, from the dipole in small static fields."}, "checks_against_measurements": ["On 1 measured peak cross section of a transition metal's compound, BEB on Hartree–Fock's levels is off by 0.30 Å² (2.0%), but that is too few to judge. BEB on G₀W₀'s levels is off by 9.7%.", "The rates, and the cross sections away from the peak, aren't checked.", "On 23 measured first photoelectron bands of transition metals' compounds (mostly closed shells), G₀W₀ is off by a mean of 0.25 eV (2.6%) and at most 0.7 eV, which passes the limit of 5% that was set beforehand. Their deeper levels aren't checked.", "On 16 measured polarisabilities (of hydrides, halides, three metallocenes and OsO4), ωB97M-V is off by a mean of 0.31 Å³ (3.6%), which passes the limit of 6% that was set beforehand, as do its trends. It had no case like this one, so this counts as unchecked."], "doubts": ["Some of these results are doubtful; see the notes after them."], "vertical_ionisation_energy_eV": {"ωB97M-V": 5.12, "PBE0-D3(BJ)": 5.18, "r²SCAN-D4": 5.16, "B2GP-PLYP-D3(BJ)": 5.22}, "Hartree–Fock_orbitals_[binding_eV,kinetic_eV,electrons]": [[5.6, 8.7, 1, "moved to the ionisation energy"], [8.3, 33.1, 4], [9.8, 94.2, 1], [10.3, 97.9, 1], [12.9, 30.0, 2], [12.9, 38.5, 4], [13.9, 38.9, 4], [14.3, 29.0, 2], [15.0, 27.2, 8], [15.7, 24.8, 4], [16.0, 30.2, 4], [16.7, 23.4, 2], [17.0, 32.2, 2], [19.0, 34.3, 4], [22.9, 40.3, 4], [26.2, 35.6, 6], [28.4, 37.2, 4], [32.0, 38.3, 2], [45.5, 64.5, 3], [49.9, 64.8, 3], [75.8, 36.6, 1], [79.5, 36.7, 1], [305.5, 435.9, 20]], "BEB_cross_section_Å²": {"8 eV": 1.85, "10 eV": 3.44, "12 eV": 4.93, "15 eV": 7.2, "20 eV": 12.8, "30 eV": 20.8, "50 eV": 27.1, "70 eV": 28.2, "100 eV": 27.2, "200 eV": 21.3, "500 eV": 12.5, "1000 eV": 7.56}, "its_peak": {"eV": 70, "Å²": 28.2}, "BEB_rate_coefficient_for_Maxwellian_electrons_m³_per_s": {"kT = 2 eV": {"value": 4.7e-15, "with_the_methods'_highest_and_lowest_ionisation_energies": [4.3e-15, 4.7e-15]}, "kT = 3 eV": {"value": 1.7e-14, "with_the_methods'_highest_and_lowest_ionisation_energies": [1.6e-14, 1.7e-14]}, "kT = 5 eV": {"value": 6.3e-14, "with_the_methods'_highest_and_lowest_ionisation_energies": [6.1e-14, 6.3e-14]}, "kT = 10 eV": {"value": 2.4e-13, "with_the_methods'_highest_and_lowest_ionisation_energies": [2.3e-13, 2.4e-13]}}, "on_G₀W₀'s_levels": {"G₀W₀_levels_[binding_eV,kinetic_eV,electrons,make-up]": [[5.5, 11.1, 1, "82% Ti 4s"], [6.6, 92.7, 1, "90% Ti 3d"], [7.1, 95.8, 1, "93% Ti 3d"], [8.2, 36.6, 4, "78% C 2p"], [11.8, 30.0, 2, "71% C 2p, 24% H 1s"], [11.8, 39.1, 4, "82% C 2p"], [12.6, 40.0, 4, "87% C 2p"], [13.4, 29.8, 2, "60% C 2p, 38% H 1s"], [14.0, 27.8, 8, "61% C 2p, 35% H 1s"], [14.6, 25.3, 4, "65% C 2p, 31% H 1s"], [14.8, 31.5, 4, "65% C 2p, 25% H 1s"], [15.2, 24.3, 2, "77% C 2p"], [15.5, 32.2, 2, "74% C 2p"], [17.0, 34.2, 4, "70% C 2p"], [20.0, 41.5, 4, "41% C 2s, 34% C 2p"], [22.9, 36.5, 6, "48% C 2s, 28% H 1s"], [24.3, 37.9, 4, "59% C 2s, 23% C 2p"], [26.9, 39.0, 2, "70% C 2s, 20% C 2p"], [41.0, 64.2, 3, "99% Ti 3p", "DFT's"], [43.1, 64.6, 3, "99% Ti 3p", "DFT's"], [66.3, 36.4, 1, "98% Ti 3s", "DFT's"], [68.2, 36.6, 1, "98% Ti 3s", "DFT's"], [279.6, 435.4, 20, "99% C 1s", "DFT's"]], "BEB_cross_section_Å²": {"8 eV": 1.39, "10 eV": 3.16, "12 eV": 4.74, "15 eV": 7.96, "20 eV": 14.8, "30 eV": 24.0, "50 eV": 31.0, "70 eV": 32.1, "100 eV": 30.8, "200 eV": 24.0, "500 eV": 14.0, "1000 eV": 8.45}, "its_peak": {"eV": 68, "Å²": 32.1}, "BEB_rate_coefficient_for_Maxwellian_electrons_m³_per_s": {"kT = 2 eV": 3.9e-15, "kT = 3 eV": 1.6e-14, "kT = 5 eV": 6.7e-14, "kT = 10 eV": 2.7e-13}, "agreement": "Its first level, at 5.52 eV, is 8% above ωB97M-V's vertical ionisation energy. Its peak is 14% above that on Hartree–Fock's levels, and its rate at kT = 3 eV is 5% below theirs."}, "in_ωB97M-V": {"dipole_moment_D": 2.19, "mean_polarisability_Å³": 30.3}, "atoms_in_ωB97X-D3(BJ)_Å": "Ti 0.000 0.000 0.000; C -1.221 3.189 0.437; C -0.467 2.063 1.090; C -1.035 1.020 1.875; C -2.493 0.853 2.204; C 0.025 0.178 2.327; C -0.113 -1.005 3.245; C 1.253 0.706 1.819; C 2.631 0.184 2.122; C 0.945 1.871 1.052; C 1.944 2.776 0.383; H -2.247 2.892 0.173; H -1.293 4.059 1.112; H -0.726 3.530 -0.485; H -2.763 -0.207 2.330; H -2.746 1.369 3.146; H -3.138 1.270 1.417; H -0.014 -0.700 4.301; H -1.093 -1.494 3.135; H 0.660 -1.764 3.051; H 3.036 0.645 3.040; H 2.630 -0.905 2.277; H 3.338 0.402 1.307; H 2.301 3.554 1.079; H 2.827 2.219 0.035; H 1.510 3.289 -0.488", "notes_on_the_results": {"doubts": ["The doublet of Ti(C5Me5) lies too close to its quartet to be sure of its spin."]}, "run_times": ["ωB97X-D3(BJ) relaxations of a neutral species, with its vibrations, and its single points in four functionals and with spin–orbit coupling, and its ions at that structure, its Hartree–Fock orbitals and its dipole in small fields, in PySCF (26 atoms): 4,125 s on 16 vCPUs (AMD EPYC).", "ωB97X-D3(BJ) single points of a neutral and its cation, with the neutral's Hartree–Fock orbitals and G0W0 levels, in PySCF (26 atoms): 820 s on 16 vCPUs (Intel Xeon)."]}